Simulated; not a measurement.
{"formula": "YAl3N4", "space_group": "Cm", "property": "a dopant's or impurity's charge states, levels and formation energy", "of": {"defect": "Mg on Al's site", "site": ["Al", "2a", 0.7508, 0, 0.414]}, "series": ["Guests on Al's site in YAl3N4 (Cm)", "Mg on Al's site in different crystals"], "results": {"r²SCAN": {"method": {"name": "r²SCAN supercell at one k-point, searched from several starting structures in PBEsol, corrected for its size, and set against HSE06's band edges, with the energies of the states that are stable or nearly so from a larger supercell of 144 atoms", "program": "VASP 6.6.1 for the supercells and the alignment of the band edges, and our DFT code for the host's permittivities, gap in HSE06 and competing phases, with our own scripts for the search, the relaxations and the size correction", "known_error": "As it's run here, 23 levels of single acceptors were 0.20 eV from measured ones on average, or 48% of their mean depth, and mostly too deep. It gave no value for 1 more, which may be the harder ones. The tests of the method as it's run here weren't blind: the calculation, and our rules for which values count, were refined after results on those cases had been seen, though nothing was fitted to them. With earlier builds and no larger supercell, a blind test missed our pass mark on 15 acceptors, whose depths were 0.20 eV from measured ones on average (75% of the mean depth), and mostly too large. Formation energies were checked only for 8 interstitial 3d metals in Si, and were 0.43 eV (16%) from measured ones on average, and mostly too low.", "formation_energies": "They are VASP's, all raised by 0.03 eV, which is our DFT code's difference from it on single points at a charge of −1, each with its own elements. That is because VASP's PAW files here are lighter."}, "values": {"host_band_gap_in_HSE06_eV": 3.71, "stable_charges": [1, -1], "further_charges_may_be_stable": true, "transition_levels": [{"charges": "+1/-1", "above_valence_band_eV": 0.89, "below_conduction_band_eV": 2.82}], "formation_energy_with_fermi_level_at_valence_band_top_eV": {"+1": 0.2, "-1": 1.99}, "formation_energy_with_fermi_level_in_mid_gap_eV": 0.13, "growth_for_these_energies": {"favours_the_defect": "most", "chemical_potentials_from_elements_at_0_K_eV": {"Mg": -0.85, "Al": -2.23}, "in_equilibrium_with": ["the phases into which the crystal would decompose, in its place", "N₂ gas at 1000 K and 1 bar", "solid Mg₃N₂ from the Materials Project", "solid AlN from the Materials Project"]}}, "bader_charges": {"method": "Bader's partition of r²SCAN's density in our DFT code, on VASP's structures and spins, in units of e. They are usually much smaller than formal charges.", "by_the_cell's_charge": {"+2": {"guest": 1.69, "atom_that_it_replaces": 2.48, "nearest_neighbours": [{"element": "N", "count": 4, "mean_charge": -1.84, "in_the_perfect_crystal": -2.36}]}, "+1": {"guest": 1.69, "atom_that_it_replaces": 2.48, "nearest_neighbours": [{"element": "N", "count": 4, "mean_charge": -2.0, "in_the_perfect_crystal": -2.36}]}, "−1": {"guest": 1.69, "atom_that_it_replaces": 2.48, "nearest_neighbours": [{"element": "N", "count": 4, "mean_charge": -2.34, "in_the_perfect_crystal": -2.36}]}}}, "second_code": {"method": "Our DFT code repeated the stable states in r²SCAN as single points on VASP's structures and spins, with its own PAW files and its own energies of the elements. It then searched each for a lower electronic state, with the spin free and the atoms held. The structures, the band edges, any change in a larger supercell and any hydrogen-like estimate are taken from the first calculation, so those aren't checked.", "levels_above_valence_band": {"(+1/−1)": {"VASP_eV": 0.89, "dft_eV": 0.89, "difference_as_percent_of_the_gap": 0.0}}, "formation_energy_from_the_elements_in_mid_gap": {"VASP_eV": 1.48, "dft_eV": 1.51, "difference_as_percent": 1.8}, "search_by_charge": {"+2": "It found no state more than 0.05 eV lower.", "+1": "It found no state more than 0.05 eV lower.", "−1": "It found no state more than 0.05 eV lower."}}}, "HSE06": {"method": {"name": "HSE06 supercell at one k-point, with the atoms relaxed from where r²SCAN left them after a search in PBEsol, and corrected for its size, with r²SCAN's changes of energy in a larger supercell of 144 atoms", "program": "Our DFT code, after the semilocal runs in VASP 6.6.1, with our own scripts for the search, the relaxations and the size correction", "known_error": "As it's run here, 22 levels of single acceptors were 0.12 eV from measured ones on average, or 29% of their mean depth. It gave no value for 2 more, which may be the harder ones. The tests of the method as it's run here weren't blind: the calculation, and our rules for which values count, were refined after results on those cases had been seen, though nothing was fitted to them."}, "values": {"host_band_gap_eV": 3.73, "stable_charges": [1, -1], "further_charges_may_be_stable": true, "transition_levels": [{"charges": "+1/-1", "above_valence_band_eV": 0.84, "below_conduction_band_eV": 2.89}]}}, "DD-RSH-CAM": {"method": {"name": "DD-RSH-CAM supercell at one k-point, with the atoms relaxed from where r²SCAN left them after a search in PBEsol, and corrected for its size, with r²SCAN's changes of energy in a larger supercell of 144 atoms", "program": "Our DFT code, after the semilocal runs in VASP 6.6.1, with our own scripts for the search, the relaxations and the size correction", "known_error": "As it's run here, 20 levels of single acceptors were 0.53 eV from measured ones on average, or 122% of their mean depth, and mostly too deep. We count that as a miss. It gave no value for 4 more, which may be the harder ones. The tests of the method as it's run here weren't blind: the calculation, and our rules for which values count, were refined after results on those cases had been seen, though nothing was fitted to them."}, "values": {"host_band_gap_eV": 4.26, "stable_charges": [1, -1], "further_charges_may_be_stable": true, "transition_levels": [{"charges": "+1/-1", "above_valence_band_eV": 1.23, "below_conduction_band_eV": 3.02}]}}}, "formation_energy_from_the_elements_in_mid_gap": {"about": "The guest comes from its element at 0 K, and any atom that it replaces returns to its own, so no compound limits their chemical potentials. The Fermi level is in the middle of HSE06's gap, and each method has its own lowest charge there. The elements have r²SCAN's structures and magnetic orders in each method, but for weak moments and moves worth under 0.05 eV, and any change that r²SCAN found in a larger supercell is added in each. Unless it's noted otherwise, the r²SCAN and rev-vdW-DF2 values are VASP's, shifted by our DFT code's difference from it on single points in r²SCAN. The HSE06 value comes from the same code and supercells as its levels, with no dispersion forces. The rev-vdW-DF2 value comes from single points in VASP on r²SCAN's structures and spins, at each charge within 0.5 eV of the lowest in r²SCAN. HSE06's and rev-vdW-DF2's formation energies haven't been checked against measurements.", "r²SCAN": {"program": "VASP, shifted towards our DFT code", "charge": -1, "energy_eV": 1.51}, "HSE06": {"program": "our DFT code", "charge": -1, "energy_eV": 1.55, "by_charge_with_fermi_level_at_valence_band_top_eV": {"+1": 1.72, "−1": 3.41}}, "rev-vdW-DF2": {"program": "VASP, shifted towards our DFT code", "charge": -1, "energy_eV": 1.43}, "agreement": {"on_the_sign": "they agree", "spread_eV": 0.12, "spread_as_percent_of_the_mean_size": 8}}, "explaining_quantities": {"about": "These are for the first supercell, and the charges that came out stable, except those whose energy is only an estimate. Each functional relaxes from the last one's structure, and stops once it's predicted to gain under 8 meV more (16 in r²SCAN, after its first step), so distances may be a few hundredths of an Å off its own minimum, or still the last one's. One k-point can split bonds that should be equal, by as much as 6% for a soft centre in a narrow gap, and so a splitting of that size doesn't show a real distortion. A guest's move off its site may be false too. Orbitals are Kohn–Sham ones at the supercell's one k-point, which misses the band edges, and count from that functional's own valence-band top with no correction for the cell's charge, so they aren't transition levels. The nearest atoms needn't all be bonded.", "host_band_edges_on_r²SCAN's_structure_with_the_mean_potentials_aligned": {"r²SCAN": {"valence_band_top_eV": 0.0, "conduction_band_bottom_eV": 2.99}, "HSE06": {"valence_band_top_eV": -0.67, "conduction_band_bottom_eV": 3.04}}, "host_static_permittivity_in_r²SCAN_principal_values": [9.7, 9.8, 11.6], "r²SCAN": {"moments_and_shares": "within VASP's atomic spheres", "nearest_atoms_of_the_replaced_atom_Å": {"N": [1.86, 1.95, 2.0, 2.0]}, "by_charge": {"+2": {"is_settled": false, "nearest_atoms_Å": {"N": [2.01, 2.01, 2.12, 2.13]}, "guest_off_its_site_Å": 0.65, "the_cell's_moment_μB": 1, "moment_on_the_guest_μB": 0.0, "highest_filled_orbital": {"eV": -0.1, "percent_on_the_guest": 0}, "lowest_empty_orbital": {"eV": 0.75, "percent_on_the_guest": 0}}, "+1": {"nearest_atoms_Å": {"N": [2.03, 2.03, 2.04, 2.14]}, "guest_off_its_site_Å": 0.55, "largest_move_of_a_host_atom_Å": 0.76, "the_cell's_moment_μB": 0, "highest_filled_orbital": {"eV": 0.01, "percent_on_the_guest": 0}, "lowest_empty_orbital": {"eV": 2.96, "percent_on_the_guest": 0}}, "-1": {"no_atom_moved_in_this_functional": true, "nearest_atoms_Å": {"N": [2.03, 2.13, 2.16, 2.16]}, "guest_off_its_site_Å": 0.05, "largest_move_of_a_host_atom_Å": 0.18, "the_cell's_moment_μB": 0, "highest_filled_orbital": {"eV": 0.05, "percent_on_the_guest": 0}, "lowest_empty_orbital": {"eV": 3.8, "percent_on_the_guest": 0}}}}, "HSE06": {"moments_and_shares": "Hirshfeld's and Voronoi's, in our DFT code", "nearest_atoms_of_the_replaced_atom_Å": {"N": [1.86, 1.95, 2.0, 2.0]}, "by_charge": {"+3": {"is_settled": false, "nearest_atoms_Å": {"N": [2.03, 2.03, 2.04, 2.31, 2.32]}, "guest_off_its_site_Å": 0.83, "largest_move_of_a_host_atom_Å": 1.42, "the_cell's_moment_μB": 2, "moment_on_the_guest_μB": 0.05, "highest_filled_orbital": {"eV": -0.05, "percent_on_the_guest": 1}, "lowest_empty_orbital": {"eV": 2.12, "percent_on_the_guest": 1}}, "+2": {"is_settled": false, "nearest_atoms_Å": {"N": [2.01, 2.01, 2.13, 2.13]}, "guest_off_its_site_Å": 0.66, "the_cell's_moment_μB": 1, "moment_on_the_guest_μB": 0.01, "highest_filled_orbital": {"eV": -0.1, "percent_on_the_guest": 0}, "lowest_empty_orbital": {"eV": 1.67, "percent_on_the_guest": 1}}, "+1": {"nearest_atoms_Å": {"N": [2.03, 2.03, 2.05, 2.14]}, "guest_off_its_site_Å": 0.55, "largest_move_of_a_host_atom_Å": 0.75, "the_cell's_moment_μB": 0, "highest_filled_orbital": {"eV": -0.02, "percent_on_the_guest": 1}, "lowest_empty_orbital": {"eV": 3.8, "percent_on_the_guest": 1}}, "-1": {"nearest_atoms_Å": {"N": [2.04, 2.13, 2.16, 2.16]}, "guest_off_its_site_Å": 0.05, "largest_move_of_a_host_atom_Å": 0.19, "the_cell's_moment_μB": 0, "highest_filled_orbital": {"eV": 0.03, "percent_on_the_guest": 1}, "lowest_empty_orbital": {"eV": 4.57, "percent_on_the_guest": 1}}}}, "DD-RSH-CAM": {"moments_and_shares": "Hirshfeld's and Voronoi's, in our DFT code", "nearest_atoms_of_the_replaced_atom_Å": {"N": [1.86, 1.95, 2.0, 2.0]}, "by_charge": {"+3": {"is_settled": false, "nearest_atoms_Å": {"N": [2.02, 2.02, 2.04, 2.33, 2.33]}, "guest_off_its_site_Å": 0.82, "largest_move_of_a_host_atom_Å": 1.43, "the_cell's_moment_μB": 2, "moment_on_the_guest_μB": 0.05, "highest_filled_orbital": {"eV": -0.07, "percent_on_the_guest": 1}, "lowest_empty_orbital": {"eV": 2.93, "percent_on_the_guest": 1}}, "+2": {"is_settled": false, "nearest_atoms_Å": {"N": [2.01, 2.01, 2.13, 2.13]}, "guest_off_its_site_Å": 0.66, "largest_move_of_a_host_atom_Å": 0.9, "the_cell's_moment_μB": 1, "moment_on_the_guest_μB": 0.01, "highest_filled_orbital": {"eV": -0.1, "percent_on_the_guest": 0}, "lowest_empty_orbital": {"eV": 2.7, "percent_on_the_guest": 1}}, "+1": {"nearest_atoms_Å": {"N": [2.03, 2.03, 2.04, 2.13]}, "guest_off_its_site_Å": 0.54, "largest_move_of_a_host_atom_Å": 0.74, "the_cell's_moment_μB": 0, "highest_filled_orbital": {"eV": -0.01, "percent_on_the_guest": 1}, "lowest_empty_orbital": {"eV": 4.47, "percent_on_the_guest": 1}}, "-1": {"nearest_atoms_Å": {"N": [2.04, 2.13, 2.16, 2.16]}, "guest_off_its_site_Å": 0.05, "largest_move_of_a_host_atom_Å": 0.19, "the_cell's_moment_μB": 0, "highest_filled_orbital": {"eV": 0.02, "percent_on_the_guest": 1}, "lowest_empty_orbital": {"eV": 5.18, "percent_on_the_guest": 1}}}}}, "structure": {"host": {"relaxed_in": "r²SCAN", "relaxed_by": "our DFT code", "cell": {"a": 11.845, "b": 3.271, "c": 5.736, "beta": 118.34}, "sites": [["Y", "2a", 0, 0, 0], ["Al", "2a", 0.2359, 0, 0.8852], ["Al", "2a", 0.4979, 0, 0.4855], ["Al", "2a", 0.7508, 0, 0.414], ["N", "2a", 0.053, 0, 0.6809], ["N", "2a", 0.3036, 0, 0.2896], ["N", "2a", 0.5731, 0, 0.2669], ["N", "2a", 0.7878, 0, 0.784]], "starting_structure": "an ordered model of a disordered alloy, made by putting other elements into a structure from the Materials Project or the Crystallography Open Database and relaxing it with the learned potential PET-OMat"}, "defect_in_r²SCAN": {"supercell_vectors_Å": [[0.0, -9.812, 0.0], [9.133, 0.0, 5.029], [-8.634, -4.906, 5.067]], "the_16_nearest_atoms_from_the_guest_by_charge_Å": {"+2, not settled": [["N", 0.5, -1.84, -0.64], ["N", 0.5, 1.84, -0.64], ["N", -2.11, 0.0, 0.22], ["N", -1.51, 0.01, 1.5], ["N", 2.06, 0.0, 1.48], ["Al", 2.15, -1.7, 0.5], ["Al", 2.15, 1.7, 0.5], ["Y", 0.38, 0.0, 3.01], ["Al", 0.62, -1.67, -2.6], ["Al", 0.62, 1.68, -2.6], ["Al", -0.59, -3.29, 0.06], ["Al", -0.59, 3.29, 0.06], ["Y", -2.46, -1.49, -1.77], ["Y", -2.46, 1.49, -1.78], ["N", 1.5, 0.0, -3.05], ["Al", -2.26, -1.82, 2.51]], "+1": [["N", 0.6, 1.83, -0.63], ["N", 0.6, -1.84, -0.63], ["N", -2.04, 0.0, 0.1], ["N", -1.46, 0.0, 1.56], ["N", 2.17, 0.0, 1.48], ["Al", 2.24, -1.69, 0.49], ["Al", 2.24, 1.69, 0.49], ["Y", 0.48, 0.0, 2.99], ["Al", 0.72, 1.68, -2.6], ["Al", 0.72, -1.68, -2.6], ["Y", -2.35, -1.49, -1.73], ["Y", -2.35, 1.5, -1.74], ["Al", -0.49, -3.29, 0.07], ["Al", -0.49, 3.3, 0.07], ["N", 1.61, 0.0, -3.06], ["Al", -2.12, -1.75, 2.44]], "-1": [["N", -1.87, 0.0, -0.8], ["N", -0.68, 0.0, 2.02], ["N", 1.01, -1.77, -0.71], ["N", 1.01, 1.77, -0.71], ["N", 2.8, 0.0, 1.31], ["Al", 2.68, 1.65, 0.33], ["Al", 2.68, -1.66, 0.33], ["Y", 1.3, 0.0, 2.94], ["Y", -1.89, 1.64, -2.1], ["Y", -1.89, -1.64, -2.1], ["Al", -0.03, -3.27, -0.03], ["Al", -0.03, 3.28, -0.03], ["Al", -1.52, -1.63, 2.41], ["Al", -3.26, 0.0, 0.36], ["Al", -1.52, 1.63, 2.41], ["Al", 1.23, -1.66, -2.67]]}}}, "notes": {"on all the methods": ["Charges from +3 to −1 were calculated, in a supercell of 72 atoms whose images lie 9.8 Å apart. There, at one mean-value k-point, away from Γ, VASP relaxed 122 defect structures with PBEsol, and then, with r²SCAN, the best at each charge that the defect held. A relaxation stops, often at its first step in the second functional, once it is predicted to gain under 4 meV more in the first or 8 meV in the second (16 after its first step), and that gain is counted. One that runs out of steps may have up to 50 meV left. The size correction (after Kumagai and Oba) uses a static permittivity of 9.7 to 11.6 by axis. Of the structures in PBEsol, 40 began from random distortions on the reported site, at charges of +3, +2, +1 and −1, and 36 of these came to no usable end. Where PBEsol left other forms near the best there, the lowest few were relaxed in r²SCAN too. Last, ten in PBEsol began from the best structure of a nearby charge. That stage found no clearly lower state that is counted. Each of three sites of Al had its own search through the charges. The numbers here are for the site Al3, on which the defect costs least in r²SCAN, to within 0.05 eV, at a charge of +1.", "The levels on the other sites are only for information, and are from r²SCAN's energies in the first supercell, counted from HSE06's valence-band top. On Al1 it costs 0.15 eV less in mid-gap, and has (+1/0) unsettled at 0.50 eV; (0/−1) at 0.78 eV. On Al2 it costs 0.21 eV more in mid-gap, and has (+1/0) unsettled at 0.12 eV; (0/−1) at 0.77 eV.", "This Mg has no valence electron left to give once the defect's charge is −1, so at +1 the further holes are on the host's atoms.", "Only the nearest neighbours are listed, so longer bonds may be left out.", "An element's sites are numbered in the order in which the structure lists them.", "Every value leaves out spin–orbit coupling, which in r²SCAN hardly changes the host's gap.", "The host was relaxed with its symmetry kept. On a coarser k-mesh that both codes took, VASP's gap with the supercell's PAW files differs from our DFT code's in HSE06 by −0.021 eV (−0.6%), and in DD-RSH-CAM by −0.032 eV (−0.8%).", "DD-RSH-CAM's share of exact exchange comes from the electronic permittivity in r²SCAN, and wasn't made self-consistent. Fitted to the screening in the random-phase approximation on r²SCAN's bands, its inverse range is 1.39 Å⁻¹.", "The search can still miss a lower structure. In 91 settled defects of a random sample, twelve further random starting structures at each charge that they held lowered the least energy at some Fermi level by over 0.1 eV in 11, in r²SCAN's first supercell. The median of those falls was 0.4 eV (17% of the gap), and the largest 1.9 eV. Counting unstable charges too, 27 of 424 states fell by over 0.1 eV. This record's values include no such further random structures.", "To scale any error here, 0.1 eV is 2.7% of this crystal's gap in HSE06. The tests and other runs of ours that the methods' notes cite mostly used earlier builds of the programs."], "on r²SCAN": ["Aligned by the mean electrostatic potential, HSE06's valence-band top lies 0.67 eV below r²SCAN's, and its conduction-band bottom 0.05 eV above r²SCAN's, whose gap is 2.99 eV with the supercell's settings. Unless it is said below, a deep level stays put while those edges move, so its depth changes by that edge's shift.", "With r²SCAN, VASP also relaxed the states that are stable or nearly so in a larger supercell, of 144 atoms whose images lie 12.4 Å apart, and corrected them likewise. That changed their energies by +0.03 eV at +3, −0.06 eV at +2, −0.05 eV at +1, −0.01 eV at 0, −0.02 eV at 0 with the hole trapped and −0.02 eV at −1. The results include those changes, while the structures and the relaxation that follows a capture are the first cell's. Any other charge takes the change of the nearest one that was repeated without a trapped carrier. Counting from the valence-band top, the first cell alone gave (+3/+2) at 0.04 eV; (+2/+1) at 0.40 eV; (+1/−1) at 0.88 eV. Not all of that is settled.", "The level (+1/−1) takes more than one electron at once, but there the charge 0 lies 0.06 eV higher with its hole self-trapped (and its self-interaction taken out), so near that a negative U isn't shown.", "At a charge of −1, it has 4 N at 2.03 to 2.16 Å, where Al had 4 N at 1.86 to 2.00 Å. At a charge of +1, it has 4 N at 2.03 to 2.14 Å, where Al had 4 N at 1.86 to 2.00 Å, and lies 0.5 Å off the site, and one N atom has moved 0.8 Å off its site, and two N have formed a bond of 1.57 Å. At a charge of +2, with one unpaired electron and 55% of the atoms' spin on one N, it has 4 N at 2.01 to 2.13 Å, where Al had 4 N at 1.86 to 2.00 Å, and lies 0.6 Å off the site, and one N atom has moved 0.9 Å off its site, and two N have formed a bond of 1.41 Å.", "These energies put the crystal 276 meV per atom above its competing phases of other formulas, so it is taken as level with them, which narrows the chemical potentials' range or fixes them.", "The following capture's numbers are only for information, and aren't settled, since one of its two states is never stable. At a charge of 0 the defect can capture an electron from the conduction-band bottom, which frees 2.88 eV. The atoms then move, by 2.1 amu^½ Å in mass-weighted distance, and give 0.70 eV to phonons, so the emission peaks at 2.18 eV. Of that relaxation, 0.17 eV is the correction for the cell's size, mostly for the ions' polarisation beyond it. The motion and its forces are only those within the cell. By the forces that set off that motion, the phonons' mean energy is 63 meV, and so the Huang–Rhys factor is 11. That makes the band 0.49 eV wide at half its height in the cold, and 0.54 eV at 300 K. The two states' parabolas cross 1.7 eV up, which is the classical barrier to capture without light. Any error in HSE06's gap passes into these energies. This capture is at the level (0/−1), 0.83 eV above the valence-band top and 2.88 eV below the conduction-band bottom. That isn't among the levels above, since the state at a charge of 0 misses being stable by 0.06 eV where it comes nearest. In that state the hole traps itself. It is shared by two N, which close from 3.06 to 2.72 Å and hold 37% and 23% of its orbital.", "At a charge of +2 the last hole lies on the host, is repelled by the defect, and is bound by less than the valence-band top moves from r²SCAN to HSE06, so that charge isn't counted. Whether a charge more positive than +1 is stable isn't known, since that turns on an energy that this method can't give.", "These numbers aren't settled, and are only for information. With the Fermi level at the valence-band top, the formation energy came out at −0.16 eV at a charge of +3 and −0.21 eV at +2. Counted from the valence-band top, the runs put the level (+2/+1) at 0.41 eV.", "With the Fermi level at the valence-band top, the formation energy is 1.15 eV at a charge of 0. By these runs that charge is never stable.", "N₂ is taken as no richer than at 1000 K and 1 bar, and all else is at 0 K. With the Fermi level less than 1.72 eV below the conduction-band bottom its energy is below zero, so it would form until it had pushed the Fermi level back. No growth is in equilibrium with so unstable a crystal. ", "HSE06 often makes so wide a gap too narrow, by a few tenths of an eV or, in the widest, by over 2 eV, so levels may lie further from one edge or both than is given, and one just inside the true gap may be missed. The edges' error also passes into the formation energies of charged states, and of those with a shallow or localised carrier.", "The chemical potentials rest on energies at 0 K in r²SCAN, by our DFT code, of the elements, the host and any competing phases, each relaxed within its symmetry and searched for lower magnetic states in small cells. Those phases were picked from lists of known and predicted crystals by earlier calculations and learned potentials' estimates, so one may have been missed. Unmeasured cells that seem to be only the host with a little of the guest weren't counted."], "on HSE06": ["Our DFT code then relaxed the perfect cell and six of the defect's structures in HSE06, on the same lattice. The perfect cell's atoms moved by up to 0.01 Å, which gained 0.02 eV, and the defect's structures were given the same moves beforehand. The valence-band top and the gap of 3.73 eV are HSE06's by our DFT code for the crystal's own cell, whose atoms were relaxed likewise, but on a k-mesh and with its symmetry kept. That widened the gap by 0.02 eV.", "A charge of +3 or +2 isn't counted, since in r²SCAN the last carrier at +2 lies on the host, and is repelled by the defect.", "At each structure's end our DFT code searched for a lower electronic state, with the net spin free. The atoms were held in that search, so it can miss a state that is lower only once they have moved. For the states that count it found none more than 0.03 eV lower.", "With r²SCAN, VASP also relaxed the states that are stable or nearly so in a larger supercell, of 144 atoms whose images lie 12.4 Å apart, and corrected them likewise. That changed their energies by +0.03 eV at +3, −0.06 eV at +2, −0.05 eV at +1, −0.02 eV at 0 and −0.02 eV at −1. HSE06 wasn't run in that cell, and its energies at those charges are given the same changes. Any other charge takes the change of the nearest one that was repeated without a trapped carrier. Where its own hole is spread and not trapped, that state takes the change of the one without it.", "As the Fermi level rises through the gap, the defect's charge seems to go from +3 to +2, then +1, then −1. (+3/+2) isn't settled, and came out 0.05 eV above the valence-band top and 3.68 eV below the conduction-band bottom. (+2/+1) isn't settled, and came out 0.33 eV above the valence-band top and 3.40 eV below the conduction-band bottom. (+1/−1) lies 0.84 eV above the valence-band top and 2.89 eV below the conduction-band bottom. It takes more than one electron at once (negative U), and there the charge 0 lies 0.14 eV higher.", "Counting from the valence-band top, the study from r²SCAN's energies, in HSE06's gap of 3.71 eV on r²SCAN's structure, has (+2/+1) at 0.41 eV; (+1/−1) at 0.89 eV. Not all of that study's levels are settled.", "At a charge of −1, it has 4 N at 2.04 to 2.16 Å, where Al had 4 N at 1.86 to 2.00 Å. At a charge of +1, it has 4 N at 2.03 to 2.14 Å, where Al had 4 N at 1.86 to 2.00 Å, and lies 0.5 Å off the site, and 2 N atoms have moved 0.6 to 0.7 Å off their sites, and two N have formed a bond of 1.58 Å. At a charge of +2, with one unpaired electron and 72% of the atoms' spin on two N, it has 4 N at 2.01 to 2.13 Å, where Al had 4 N at 1.86 to 2.00 Å, and lies 0.7 Å off the site, and one N atom has moved 0.9 Å off its site, and two N have formed a bond of 1.41 Å. At a charge of +3, with two unpaired electrons and 71% of the atoms' spin on two N, it has 5 N at 2.03 to 2.32 Å, where Al had 4 N at 1.86 to 2.00 Å, and lies 0.8 Å off the site, and one N atom has moved 1.4 Å off its site, and two N have formed a bond of 1.28 Å.", "The defect's own relaxation in HSE06 gained 0.05 eV at +3, 0.03 eV at +2, 0.01 eV at +1, 0.01 eV at 0 and 0.00 eV at −1.", "The following capture's numbers are only for information, and aren't settled, since one of its two states isn't counted as stable. At a charge of 0 the defect can capture an electron from the conduction-band bottom, which frees 3.03 eV. The atoms then move, by 2.1 amu^½ Å in mass-weighted distance, and give 0.88 eV to phonons, so the emission peaks at 2.14 eV. Of that relaxation, 0.19 eV is the correction for the cell's size, mostly for the ions' polarisation beyond it. The motion and its forces are only those within the cell. By the forces that set off that motion, the phonons' mean energy is 65 meV, and so the Huang–Rhys factor is 14. That makes the band 0.56 eV wide at half its height in the cold, and 0.61 eV at 300 K. The two states' parabolas cross 1.3 eV up, which is the classical barrier to capture without light. Any error in HSE06's gap passes into these energies. This capture is at the level (0/−1), 0.70 eV above the valence-band top and 3.03 eV below the conduction-band bottom. That isn't among the levels above, since the state at a charge of 0 misses being stable by 0.14 eV where it comes nearest. In that state, with one unpaired electron and 76% of the atoms' spin on two N, it has 4 N at 2.04 to 2.18 Å, where Al had 4 N at 1.86 to 2.00 Å.", "That near the valence-band top, and at so high a charge, (+3/+2) may not lie in the gap at all, given the error of the correction for the cell's size.", "HSE06 often makes so wide a gap too narrow, by a few tenths of an eV or, in the widest, by over 2 eV, so levels may lie further from one edge or both than is given, and one just inside the true gap may be missed.", "The search can miss holes that are trapped on separate anions, and the hybrid was given a further start for them only where its notes say so, on one choice of atoms. So a state with several holes may lie lower than any here, by some tenths of an eV or more, which would move or add levels on the valence band's side."], "on DD-RSH-CAM": ["Our DFT code then relaxed the perfect cell and six of the defect's structures in DD-RSH-CAM, on the same lattice. The perfect cell's atoms moved by up to 0.01 Å, which gained 0.03 eV, and the defect's structures were given the same moves beforehand. The valence-band top and the gap of 4.26 eV are DD-RSH-CAM's by our DFT code for the crystal's own cell, whose atoms were relaxed likewise, but on a k-mesh and with its symmetry kept. That widened the gap by 0.04 eV. DD-RSH-CAM's share of exact exchange falls from 100% at short range to 20% at long range, which is the inverse of the crystal's electronic permittivity, and is half way between at 0.3 Å.", "A charge of +3 or +2 isn't counted, since in r²SCAN the last carrier at +2 lies on the host, and is repelled by the defect.", "At each structure's end our DFT code searched for a lower electronic state, with the net spin free. The atoms were held in that search, so it can miss a state that is lower only once they have moved. For the states that count it found none more than 0.03 eV lower.", "With r²SCAN, VASP also relaxed the states that are stable or nearly so in a larger supercell, of 144 atoms whose images lie 12.4 Å apart, and corrected them likewise. That changed their energies by +0.03 eV at +3, −0.06 eV at +2, −0.05 eV at +1, −0.02 eV at 0 and −0.02 eV at −1. DD-RSH-CAM wasn't run in that cell, and its energies at those charges are given the same changes. Any other charge takes the change of the nearest one that was repeated without a trapped carrier. Where its own hole is spread and not trapped, that state takes the change of the one without it.", "As the Fermi level rises through the gap, the defect's charge seems to go from +3 to +2, then +1, then −1. (+3/+2) isn't settled, and came out 0.78 eV above the valence-band top and 3.48 eV below the conduction-band bottom. (+2/+1) isn't settled, and came out 0.87 eV above the valence-band top and 3.39 eV below the conduction-band bottom. (+1/−1) lies 1.23 eV above the valence-band top and 3.02 eV below the conduction-band bottom. It takes more than one electron at once, but there the charge 0 lies 0.05 eV higher, so near that a negative U isn't shown.", "Counting from the valence-band top, the study from r²SCAN's energies, in HSE06's gap of 3.7 eV, has (+2/+1) at 0.41 eV; (+1/−1) at 0.89 eV. That puts (+2/+1) 3.30 eV and (+1/−1) 2.82 eV below HSE06's conduction-band bottom. Not all of that study's levels are settled.", "At a charge of −1, it has 4 N at 2.04 to 2.16 Å, where Al had 4 N at 1.86 to 2.00 Å. At a charge of +1, it has 4 N at 2.03 to 2.13 Å, where Al had 4 N at 1.86 to 2.00 Å, and lies 0.5 Å off the site, and 2 N atoms have moved 0.6 to 0.7 Å off their sites, and two N have formed a bond of 1.59 Å. At a charge of +2, with one unpaired electron and 54% of the atoms' spin on one N, it has 4 N at 2.01 to 2.13 Å, where Al had 4 N at 1.86 to 2.00 Å, and lies 0.7 Å off the site, and one N atom has moved 0.9 Å off its site, and two N have formed a bond of 1.40 Å. At a charge of +3, with two unpaired electrons and 74% of the atoms' spin on two N, it has 5 N at 2.02 to 2.33 Å, where Al had 4 N at 1.86 to 2.00 Å, and lies 0.8 Å off the site, and one N atom has moved 1.4 Å off its site, and two N have formed a bond of 1.27 Å.", "The defect's own relaxation in DD-RSH-CAM gained 0.09 eV at +3, 0.04 eV at +2, 0.02 eV at +1, 0.02 eV at 0 and 0.01 eV at −1.", "The following capture's numbers are only for information, and aren't settled, since one of its two states isn't counted as stable. At a charge of 0 the defect can capture an electron from the conduction-band bottom, which frees 3.07 eV. The atoms then move, by 2.1 amu^½ Å in mass-weighted distance, and give 0.87 eV to phonons, so the emission peaks at 2.20 eV. Of that relaxation, 0.19 eV is the correction for the cell's size, mostly for the ions' polarisation beyond it. The motion and its forces are only those within the cell. By the forces that set off that motion, the phonons' mean energy is 64 meV, and so the Huang–Rhys factor is 14. That makes the band 0.55 eV wide at half its height in the cold, and 0.60 eV at 300 K. The two states' parabolas cross 1.4 eV up, which is the classical barrier to capture without light. Any error in DD-RSH-CAM's gap passes into these energies. This capture is at the level (0/−1), 1.19 eV above the valence-band top and 3.07 eV below the conduction-band bottom. That isn't among the levels above, since the state at a charge of 0 misses being stable by 0.05 eV where it comes nearest. In that state, with one unpaired electron and 80% of the atoms' spin on two N, it has 4 N at 2.03 to 2.21 Å, where Al had 4 N at 1.86 to 2.00 Å.", "The search can miss holes that are trapped on separate anions, and the hybrid was given a further start for them only where its notes say so, on one choice of atoms. So a state with several holes may lie lower than any here, by some tenths of an eV or more, which would move or add levels on the valence band's side."]}, "run_times": ["HSE06 single point, with a search for lower states, in our DFT code, 2 runs (72 atoms): 167 to 175 s each on 8 vCPUs (AMD EPYC, Intel Xeon).", "HSE06 relaxation, with a search for lower states, in our DFT code, 7 runs (72 atoms): 117 to 1,971 s each on 8 vCPUs (AMD EPYC, Intel Xeon).", "HSE06 band edges of the host in our DFT code (8 atoms): 15 s on 16 vCPUs (AMD EPYC).", "HSE06 relaxation of the host's own cell in our DFT code (8 atoms): 34 s on 8 vCPUs (AMD EPYC).", "HSE06 band edges of the host in our DFT code (8 atoms): 35 s on 8 vCPUs (Intel Xeon).", "DD-RSH-CAM single point, with a search for lower states, in our DFT code, 2 runs (72 atoms): 261 to 323 s each on 8 vCPUs (AMD EPYC, Intel Xeon).", "DD-RSH-CAM relaxation, with a search for lower states, in our DFT code, 7 runs (72 atoms): 179 to 2,225 s each on 8 vCPUs (AMD EPYC, Intel Xeon).", "DD-RSH-CAM band edges of the host in our DFT code (8 atoms): 25 s on 16 vCPUs (AMD EPYC).", "DD-RSH-CAM relaxation of the host's own cell in our DFT code (8 atoms): 42 s on 8 vCPUs (AMD EPYC).", "DD-RSH-CAM band edges of the host in our DFT code (8 atoms): 39 s on 8 vCPUs (AMD EPYC).", "HSE06 single point of a reference in our DFT code, 2 runs (1 to 2 atoms): 12 to 24 s each on 8 vCPUs (AMD EPYC).", "r²SCAN single point, with a search for lower states, in our DFT code, 4 runs (72 atoms): 29 to 51 s each on 8 vCPUs (AMD EPYC).", "r²SCAN single point of a reference in our DFT code, 2 runs (1 to 2 atoms): 3 s each on 8 vCPUs (AMD EPYC).", "G₀W₀ of the host in our DFT code (8 atoms): 34 s on 16 vCPUs (Intel Xeon).", "G₀W₀ of a doped supercell in our DFT code (72 atoms): 214 s on 16 vCPUs (Intel Xeon)."]}